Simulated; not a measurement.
{"formula": "BeH2", "space_group": "Ibam", "property": "the elastic constants, and the bulk, shear and Young's moduli", "method": {"name": "small strains, starting from the crystal as relaxed in OFR2", "program": "VASP 6.6.1", "run_in": "OFR2", "as_run": ["VASP strained the relaxed crystal, in OFR2."], "by_quantity": ["bulk modulus: OFR2, Hill's mean"], "in_general": "The cell is strained slightly along each independent direction, its atoms are relaxed, and the elastic constants are read from the stresses, in the ground state's own method and magnetic order. The moduli are Hill's means for a dense polycrystal at 0 K. They say how a perfect crystal gives at first, and nothing of when it yields or breaks. Our DFT code, VASP or ABINIT gives the forces and stresses, and our own scripts fit the constants to them. Outside our DFT code they also relax the atoms, and they correct VASP's stress for its cutoff."}, "notes": ["VASP strained the relaxed crystal, in OFR2."], "values": {"bulk_modulus_in_GPa": 27, "shear_modulus_in_GPa": 26, "Young's_modulus_in_GPa": 60}, "structure": {"cell": {"a": 4.07, "b": 8.904, "c": 7.62}, "sites": [["Be", "4a", 0, 0, 0.25], ["Be", "8j", 0.1201, 0.1683, 0], ["H", "8j", 0.2314, 0.8147, 0], ["H", "16k", 0.2311, 0.0891, 0.1527]], "relaxed_in": "OFR2", "starting_structure": "a measured one from the Crystallography Open Database"}, "notes_on_the_results": {"notes": ["Elastic constants in GPa (atoms relaxed under strains of about 1%, x along a and y in the plane of a and b): C₁₁ = 53.2, C₁₂ = 2.8, C₁₃ = 3.3, C₂₂ = 72.3, C₂₃ = 13.0, C₃₃ = 91.4, C₄₄ = 32.2, C₅₅ = 15.2, C₆₆ = 25.1.", "A polycrystal, by Hill's mean: bulk modulus 27.4 GPa, shear modulus 26.3 GPa, Young's modulus 59.8 GPa, Poisson's ratio 0.14."]}, "run_times": {"this_calculation": ["The learned potential PET-OMat, finite-difference Hessian to precondition DFT's relaxation, 7 runs (18 atoms): 10 to 12 s each on 4 vCPUs (AMD EPYC), summing to 75 s.", "VASP, OFR2 relaxation in a fixed cell for the elastic constants, 7 runs (18 atoms, 144 k-points): from 78 s (2 steps) to 3.1 min (3 steps) on 16 vCPUs, summing to 17 min.", "Together these used 4.5 vCPU-hours."]}}